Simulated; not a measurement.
{"formula": "V2Zn2Ga", "space_group": "Cmcm", "property": "Bader charges", "method": {"name": "r²SCAN, with Bader's analysis of the density", "program": "our DFT code", "known_error": "In our tests on over 100 crystals, our DFT code's and VASP's mean charges of an element differed by 0.01 e in the median, and by about 0.3 e at most, in perchlorates, where our DFT code's match a calculation with all the electrons."}, "notes": ["Sites are numbered by element in the order of the structure's list, and are given only where an element's atoms differ by 0.05 e or more.", "A Bader charge is not an oxidation state: in a salt it's usually smaller, and in an alloy it also counts how the atoms share the space.", "Our own script averages the atoms' charges, and gives any maximum of the density on a bond between two like atoms of a non-metal or metalloid to those atoms.", "Electrons between the atoms, as in an electride, count as an atom's unless the density has a maximum there."], "caution": "The crystal's structure or ground state is in some doubt; see the notes after the results.", "structure": {"cell": {"a": 4.196, "b": 20.728, "c": 3.254}, "sites": [["V", "4c", 0, 0.1466, 0.25], ["V", "4c", 0, 0.7597, 0.25], ["Zn", "4c", 0, 0.5548, 0.25], ["Zn", "4c", 0, 0.9533, 0.25], ["Ga", "4c", 0, 0.3399, 0.25]], "relaxed_in": "r²SCAN", "starting_structure": "a calculated one from the Alexandria database"}, "values": {"mean_charges_e": {"V": 0.48, "Zn": -0.14, "Ga": -0.69}, "charges_of_unlike_sites_e": {"V1": 0.56, "V2": 0.4, "Zn1": -0.1, "Zn2": -0.17}, "mean_basin_volumes_Å3": {"V": 12.3, "Zn": 14.7, "Ga": 16.7}}, "ground_state": {"method": "r²SCAN", "program": "our DFT code", "energy_above_hull_meV_per_atom": 53, "magnetic_order": "antiferromagnetic"}, "notes_on_the_results": {"notes": ["The remaining notes are on the crystal's structure and ground state.", "Only some starts reach its moments, and DFT often gives such a metal moments that the real one lacks, so this one's may not be real."]}, "run_times": {"this_property": ["Our DFT code, r²SCAN single point with Bader charges (10 atoms, 624 k-points, spin-polarised): 1.7 min on 16 vCPUs (AMD EPYC)."]}}